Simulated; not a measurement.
{"title": "CF₃I breaking its C–I bond, on bare bixbyite In₂O₃(111)", "sort": "an etchant's dissociation", "process": "chemical etching, by neutral molecules or atoms in a vacuum, with no ions, light or solvent", "equation": "the surface + CF₃I(g) → CF₃ (on 1 O) + I (on 3 In)", "notation": "A star marks an atom that is bound to the rest of the solid, a dot a dangling bond, and (g) one molecule or atom in the gas.", "surface": "bare bixbyite In₂O₃(111).", "molecules": ["CF₃I, trifluoroiodomethane"], "series": [{"series": "A molecule breaks one of its bonds on a bare surface (the surface: bare bixbyite In₂O₃(111))", "what_changes": "the etchant", "here": "CF₃I"}, {"series": "A molecule breaks one of its bonds on a bare surface (the etchant: CF₃I)", "what_changes": "the surface and its site", "here": "bare bixbyite In₂O₃(111)"}], "method": {"slab": "The slab was cut from the bulk crystal, with 3 trilayers, of which the lowest is held. Its back is bare and relaxed. For this record DFT relaxed all but the 40 held atoms of the slab's 120 (In₄₈O₇₂), in a periodic cell of 14.32 by 14.32 Å at 120° (1.78 nm²) that is 25 Å high. The cell's sides and the held atoms' places were set beforehand, with our DFT code, another plane-wave PAW code.", "dft": "Plane-wave PAW DFT in VASP 6.6.1, with a cutoff of 500 eV, the Γ point alone, Gaussian smearing of 0.01 eV and a dipole correction. Each gas is one molecule in a box, at the same cutoff. The PAW datasets are VASP's C_GW_new, F_GW_new, I, In_d and O_GW_new, whose projectors are applied in real space on slabs. Structures were converged on r²SCAN+rVV10's own forces, to 0.03 eV/Å unless a doubt says otherwise, by our optimiser, in which a learned potential only chooses the next point. Each energy is then a single point from a fresh start, with its total moment held at a whole number. Where a closed shell on a slab had orbitals that polarise easily, or a narrow gap, a start with opposed moments was tried too, and a triplet if that won, if the gap was narrow or, in r²SCAN+rVV10, if one atom had filled and empty levels close together. A molecule with a small gap was tried at other total moments. Other methods began from r²SCAN+rVV10's moments, and on a slab kept an open shell's total. The lowest state is given, and that search can miss a lower one. The values in HSE06-D3(BJ), rev-vdW-DF2 and RPBE are such single points on r²SCAN+rVV10's structures, and not those methods' own minima or saddles. RPBE has no dispersion term, so can put a state that dispersion binds, as it does a large adsorbed molecule, far too high. Short launches in RPBE start each run, seed its spins, and print the charges of r²SCAN+rVV10's orbitals, which they then hold still. Their energies and forces, of which VASP can warn, aren't used. HSE06's exact exchange is on VASP's coarser grid (PRECFOCK = Fast), which by an estimate puts about 1% of such cases off by 0.02 to 0.05 eV, or over 10% of a small value.", "search": "Paths were searched with the potential PET-MAD (PET-MAD-S 1.6, learned from r²SCAN without spin), with D3(BJ) added. From 9 choices of reacting atoms it relaxed 112 poses with the bonds half made, tried to climb from 17 of them to saddles, and drove the bonds from 10 other starts, and found 11 paths, repeats included. 2 of the lowest paths were then tried in DFT. The record gives one that runs downhill from the gas if there is one, and otherwise the lowest, preferring those without side reactions. Each saddle has a negative curvature in DFT, and was followed down on both sides. A lower path, or another reaction altogether, may exist. Any barrier between the gas and the path's start wasn't searched for in DFT. Beside those counts, a second search from 40 new starts, with another learned potential, offered DFT no further path. The lowest product was sought from poses of the whole gas, and then by 205 relaxations in another learned potential, with the fragments set down at random sites or as in like cases' products. DFT relaxed 3 of the forms that those searches gave. The times that are listed leave out those searches' runs on the potentials.", "zero_point_terms": "They are harmonic, from the vibrations of 13 atoms at and around the reacting bonds, with all the others held. DFT's are from central differences of 0.03 Å, which soften the turning of an X–H, so that a free H₂'s or HF's reads up to about 200i cm⁻¹. "}, "known_errors": ["This sort of step hasn't been checked against measurements. Where 17 saddles from the same search were set against experiments, mostly for small molecules on silicon and metals, r²SCAN+rVV10's energy from the gas was off by 0.38 eV on average (70% of their mean size), and too low in 16. These checks, and any counts of repeated searches, are from calculations in our DFT code, another code. The quickest 26 of 28 steps that were searched afresh in both codes had the same sort of outcome, though in one a search found only a part of the path. Their r²SCAN+rVV10 barriers and other energies differed by a mean 0.018 eV (under 2%), and by at most 0.05 eV but for two reaction energies (0.13 and 0.28 eV), whose searches probably found different products. The other 2 weren't compared.", "In a random 44 steps with a whole barrier, a harder search from another seed moved that by a mean 0.04 eV (3%), and lowered no highest saddle by over 0.05 eV, but in two it found only a barrier 0.3 or 0.5 eV (5 or 48%) higher. Of eight with a partial or stray path, it lowered one by 1.05 eV (75% of those barriers' mean). Of 11 with no barrier, it gave a saddle in one. ", "Energies are electronic ones, extrapolated to no smearing, with no zero-point, thermal or entropy terms and no spin–orbit coupling. They hold for this slab and coverage, and the slab's size wasn't varied for this case.", "The usual search tries only some starts, at nearby pairs of sites, so for a dissociation it can miss a much easier route, such as an attack from another side or by a farther atom."], "reacting_bonds": {"mechanism_searched": "One C–I bond parts. The halves were drawn towards open atoms of the surface, but are free to end anywhere, or to part further.", "site_and_mechanism": "with I drawn to In and C to O", "bonds_to_break": ["I125–C121"], "pairs_that_the_search_drew_together": ["In103–I125", "O118–C121"]}, "outcome": "One saddle was found on the path.", "values": [{"quantity": "barrier", "definition": "The energy of the saddle less that of the adsorbed complex. The path itself starts 0.22 eV above the latter, and no barrier between those two was calculated.", "eV": {"r²SCAN+rVV10": 1.31, "HSE06-D3(BJ)": 1.56, "rev-vdW-DF2": 1.26, "RPBE": 1.39}, "agreement": "The slab's 3 methods with dispersion span 0.30 eV, or 23% of r²SCAN+rVV10's value.", "zero_point_term_to_add_eV": {"r²SCAN+rVV10": -0.01}}, {"quantity": "saddle's energy from the gas", "definition": "The energy of the saddle less that of the reactants apart. It's negative where the saddle lies below the gas's level.", "eV": {"r²SCAN+rVV10": 0.45, "HSE06-D3(BJ)": 0.71, "rev-vdW-DF2": 0.53, "RPBE": 1.45}, "agreement": "The slab's 3 methods with dispersion agree on the sign, and span 0.26 eV, or 58% of r²SCAN+rVV10's value. RPBE, without dispersion, has the same sign as r²SCAN+rVV10.", "zero_point_term_to_add_eV": {"r²SCAN+rVV10": 0.0}}, {"quantity": "reverse barrier", "definition": "The energy of the saddle less that of the path's end.", "eV": {"r²SCAN+rVV10": 4.16, "HSE06-D3(BJ)": 4.54, "rev-vdW-DF2": 3.75, "RPBE": 3.59}, "agreement": "The slab's 3 methods with dispersion span 0.79 eV, or 19% of r²SCAN+rVV10's value.", "zero_point_term_to_add_eV": {"r²SCAN+rVV10": -0.06}}, {"quantity": "largest rise", "definition": "Each method's own largest rise from one state to a later one, between the reactants and the products, among the states that it calculated. In r²SCAN+rVV10 it's from the adsorbed complex to the saddle.", "eV": {"r²SCAN+rVV10": 1.31, "HSE06-D3(BJ)": 1.56, "rev-vdW-DF2": 1.26, "RPBE": 1.45}, "agreement": "The slab's 3 methods with dispersion span 0.30 eV, or 23% of r²SCAN+rVV10's value.", "zero_point_term_to_add_eV": {"r²SCAN+rVV10": -0.01}}, {"quantity": "adsorption energy", "definition": "The energy of the adsorbed complex less that of the reactants apart. It's negative where the gas binds, before it reacts. Only places near the reacting sites were searched.", "eV": {"r²SCAN+rVV10": -0.86, "HSE06-D3(BJ)": -0.85, "rev-vdW-DF2": -0.73, "RPBE": 0.06}, "agreement": "The slab's 3 methods with dispersion agree on the sign, and span 0.13 eV, or 15% of r²SCAN+rVV10's value. RPBE, without dispersion, has the opposite sign to r²SCAN+rVV10.", "zero_point_term_to_add_eV": {"r²SCAN+rVV10": 0.01}}, {"quantity": "reaction energy", "definition": "The energy of the path's end less that of the reactants apart. It's negative where the step releases energy. The product is the minimum in which this path ends, and may not be the lowest.", "eV": {"r²SCAN+rVV10": -3.71, "HSE06-D3(BJ)": -3.83, "rev-vdW-DF2": -3.21, "RPBE": -2.14}, "agreement": "The slab's 3 methods with dispersion agree on the sign, and span 0.62 eV, or 17% of r²SCAN+rVV10's value. RPBE, without dispersion, has the same sign as r²SCAN+rVV10.", "zero_point_term_to_add_eV": {"r²SCAN+rVV10": 0.06}}], "rate_constants": {"about": "log₁₀ of rates in s⁻¹ over one saddle at one site, by harmonic transition-state theory. Each takes its method's energies, and r²SCAN+rVV10's quantum vibrations of the atoms that the zero-point terms cover, with those under 50 cm⁻¹ raised to that. The spread is that of the methods with dispersion. It isn't the whole error, since tunnelling, other paths, anharmonic motion and the other atoms' entropy are left out. None is given where a barrier is too low for the theory, or from a molecule that the method binds by under 3kT. They haven't been checked against measurements, and aren't rates of growth or etching.", "tables": [{"of": "From the gas over the saddle. It's for a free site and an ideal gas at 1 Torr, and holds while adsorbed molecules mostly desorb again. None is given where they would mostly fill the site.", "rates": [{"celsius": 25, "log10_per_second": {"r²SCAN+rVV10": null, "HSE06-D3(BJ)": null, "rev-vdW-DF2": -8.8, "RPBE": -24.2}}, {"celsius": 250, "log10_per_second": {"r²SCAN+rVV10": -3.7, "HSE06-D3(BJ)": -6.1, "rev-vdW-DF2": -4.4, "RPBE": -13.2}, "spread_in_decades": 2.4}, {"celsius": 600, "log10_per_second": {"r²SCAN+rVV10": -1.5, "HSE06-D3(BJ)": -2.9, "rev-vdW-DF2": -1.9, "RPBE": -7.2}, "spread_in_decades": 1.4}]}, {"of": "From the adsorbed complex over the saddle. The molecule can desorb instead, so this doesn't rank gases by how readily they react.", "rates": [{"celsius": 25, "log10_per_second": {"r²SCAN+rVV10": -9.6, "HSE06-D3(BJ)": -13.9, "rev-vdW-DF2": -8.8, "RPBE": null}, "spread_in_decades": 5.1}, {"celsius": 250, "log10_per_second": {"r²SCAN+rVV10": 0.0, "HSE06-D3(BJ)": -2.5, "rev-vdW-DF2": 0.4, "RPBE": null}, "spread_in_decades": 2.9}, {"celsius": 600, "log10_per_second": {"r²SCAN+rVV10": 5.0, "HSE06-D3(BJ)": 3.6, "rev-vdW-DF2": 5.3, "RPBE": null}, "spread_in_decades": 1.7}]}, {"of": "Backwards from the path's end over the saddle.", "rates": [{"celsius": 25, "log10_per_second": {"r²SCAN+rVV10": -56.8, "HSE06-D3(BJ)": -63.1, "rev-vdW-DF2": -49.7, "RPBE": -47.1}, "spread_in_decades": 13.4}, {"celsius": 250, "log10_per_second": {"r²SCAN+rVV10": -26.7, "HSE06-D3(BJ)": -30.4, "rev-vdW-DF2": -22.7, "RPBE": -21.2}, "spread_in_decades": 7.7}, {"celsius": 600, "log10_per_second": {"r²SCAN+rVV10": -10.7, "HSE06-D3(BJ)": -12.9, "rev-vdW-DF2": -8.3, "RPBE": -7.4}, "spread_in_decades": 4.6}]}]}, "notes": ["A separate search over sites and conformers found no product of this equation alone that lies more than 0.05 eV below this path's."], "states": {"about": "All of these are r²SCAN+rVV10's, unless a key names another method. An atom's number is its place in the cell, and a bonded neighbour is any atom within about 1.3 times the sum of the covalent radii, which at a saddle can be a mere contact. Energies count from the surface before the step, with any arriving gas far away. An imaginary wavenumber is from DFT's curvature along a direction that the optimiser's model gave, so its size is roughly a lower limit. Stiff vibrations are the harmonic ones above 1300 cm⁻¹, of the atoms around the reacting bonds alone. A slab's gap and edges are those of the whole thin slab at its k-points, surface states and underside included, so they aren't the material's own. Where a molecule has no bound empty level, its LUMO is a state of its box. The dipole is the whole cell's, and is positive where its positive end is on top. Bader's charges are from VASP's smooth valence density, in basins that critic2 found, and in tests lay up to 0.23 e from those of our DFT code (about 6% of Si's, and 10% of H's). ", "in_order": [{"state": "the surface before the step", "is": "a minimum", "bonded_neighbours_Å": {"In103": "O118 2.11, O83 2.14, O115 2.16, O85 2.16, O88 2.17", "O118": "In103 2.11, In100 2.16, In95 2.16"}, "bader_charges_e": {"In103": 1.86, "O118": -1.22}, "gap_eV": {"r²SCAN+rVV10": 1.39, "HSE06-D3(BJ)": 2.35}, "band_edges_from_the_vacuum_eV": {"r²SCAN+rVV10": {"highest_filled": -6.52, "lowest_empty": -5.13}, "HSE06-D3(BJ)": {"highest_filled": -7.22, "lowest_empty": -4.87}}, "dipole_e_Å": -0.04}, {"state": "the arriving gas", "is": "a molecule of CIF₃", "lengths_Å": {"I125–C121": 2.16}, "bonded_neighbours_Å": {"C121": "F123 1.33, F124 1.33, F122 1.33, I125 2.16", "I125": "C121 2.16"}, "bader_charges_e": {"C121": 1.85, "I125": 0.13}, "homo_lumo_gap_eV": {"r²SCAN+rVV10": 4.69, "HSE06-D3(BJ)": 5.58}}, {"state": "the adsorbed complex", "is": "a minimum off the path, the lowest that was found with the gas whole, which may lie at another site", "energy_eV": -0.86, "lengths_Å": {"I125–C121": 2.18, "I125–In103": 3.14, "F124–In99": 2.79}, "bonded_neighbours_Å": {"In99": "O113 2.08, O88 2.14, O77 2.16, O109 2.16, O90 2.28", "In103": "O83 2.14, O85 2.15, O115 2.16, O88 2.16, O118 2.16, I125 3.14", "C121": "F123 1.33, F122 1.34, F124 1.35, I125 2.18", "F124": "C121 1.35", "I125": "C121 2.18, In103 3.14"}, "bader_charges_e": {"In99": 1.9, "In103": 1.86, "C121": 1.76, "F124": -0.68, "I125": 0.23, "sum over the atoms from the gas": -0.01}, "gap_eV": {"r²SCAN+rVV10": 1.42, "HSE06-D3(BJ)": 2.39}, "dipole_e_Å": 0.07}, {"state": "the path's start", "is": "a minimum", "energy_eV": -0.64, "lengths_Å": {"I125–C121": 2.21, "In103–I125": 3.59, "O118–C121": 3.33}, "other_bonds_since_the_reactants": "In97–I125 formed"}, {"state": "the saddle", "is": "a saddle", "energy_eV": 0.45, "lengths_Å": {"I125–C121": 2.85, "In103–I125": 3.05, "O118–C121": 2.26}, "imaginary_wavenumber_per_cm": 224, "stiff_vibrations_per_cm": [1340], "bonded_neighbours_Å": {"In103": "O85 2.15, O115 2.16, O88 2.16, O83 2.17, O118 2.18, I125 3.05", "O118": "In103 2.18, In100 2.21, In95 2.22", "C121": "F124 1.29, F123 1.30, F122 1.32", "I125": "In103 3.05, In97 3.37"}, "bader_charges_e": {"In103": 1.86, "O118": -1.13, "C121": 2.19, "I125": -0.33, "sum over the atoms from the gas": -0.06}, "gap_eV": {"r²SCAN+rVV10": 1.24, "HSE06-D3(BJ)": 2.2}, "dipole_e_Å": 0.18, "other_bonds_since_the_reactants": "In97–I125 formed"}, {"state": "the path's end", "is": "a minimum", "energy_eV": -3.71, "lengths_Å": {"I125–C121": 3.78, "In103–I125": 3.04, "O118–C121": 1.33}, "bonded_neighbours_Å": {"In103": "O88 2.12, O115 2.14, O85 2.14, O83 2.18, O118 2.40, I125 3.04", "O118": "C121 1.33, In100 2.34, In103 2.40, In95 2.44", "C121": "O118 1.33, F123 1.34, F124 1.35, F122 1.35", "I125": "In103 3.04, In99 3.04, In97 3.35"}, "bader_charges_e": {"In103": 1.86, "O118": -1.28, "C121": 2.51, "I125": -0.47, "sum over the atoms from the gas": 0.03}, "gap_eV": {"r²SCAN+rVV10": 1.44, "HSE06-D3(BJ)": 2.4}, "dipole_e_Å": -0.31, "other_bonds_since_the_reactants": "In97–I125 and In99–I125 formed"}]}, "structures": {"about": "Positions in Å of the reacting groups and the atoms that hold them, with the vacuum along +z. The minima and saddles are r²SCAN+rVV10's. The slab is periodic in its plane, so two bonded atoms may be printed a cell apart.", "the path's start": "O83 12.71 0.95 11.92; O85 10.67 -1.72 12.10; O88 9.04 0.70 12.35; In95 12.52 -2.80 12.87; In97 9.26 -3.30 12.66; In99 7.05 0.10 12.86; In100 14.31 0.00 13.20; In103 11.04 0.18 13.03; O115 10.89 2.25 13.64; O118 12.54 -0.96 14.00; C121 10.92 -1.70 16.80; F122 10.50 -1.98 18.04; F123 11.70 -2.66 16.38; F124 11.54 -0.55 16.80; I125 9.13 -1.58 15.51", "the saddle": "O83 12.69 0.92 11.95; O85 10.72 -1.71 12.08; O88 9.03 0.72 12.32; In95 12.52 -2.83 12.82; In97 9.27 -3.25 12.71; In99 7.07 0.08 12.88; In100 14.33 0.01 13.16; In103 10.98 0.18 13.07; O115 10.89 2.26 13.63; O118 12.55 -0.97 14.03; C121 12.37 -1.27 16.26; F122 11.78 -1.46 17.43; F123 13.10 -2.30 16.01; F124 12.96 -0.11 16.29; I125 9.65 -1.26 15.40", "the path's end": "O83 12.66 0.85 12.02; O85 10.80 -1.71 12.17; O88 9.05 0.76 12.23; In95 12.53 -2.95 12.75; In97 9.25 -3.24 12.73; In99 7.14 0.04 12.95; In100 14.41 0.05 13.07; In103 10.90 0.21 13.12; O115 10.88 2.27 13.65; O118 12.66 -0.99 14.22; C121 12.73 -1.13 15.54; F122 12.08 -2.24 15.96; F123 14.00 -1.24 15.97; F124 12.18 -0.08 16.18; I125 8.98 -0.96 15.17"}, "run_times": ["search for the step's paths with the learned potential PET-MAD and D3(BJ) (125 atoms): 1,633 s on 16 vCPUs (AMD EPYC).", "starts for a second search with the learned potential PET-MAD and D3(BJ) (125 atoms): 534 s on 8 vCPUs (AMD EPYC).", "searches for saddles and their ends with a learned potential, and not DFT (125 atoms): 57 s on one shared H100.", "r²SCAN+rVV10 relaxation in VASP, with the learned potential PET-MAD choosing the steps, 7 runs (120 to 125 atoms): 940 to 3,110 s each on 32 vCPUs (AMD EPYC, Intel Xeon).", "r²SCAN+rVV10 single point in VASP, after a rough start in RPBE, 10 runs (120 to 125 atoms): 525 to 7,271 s each on 32 vCPUs (AMD EPYC, Intel Xeon).", "r²SCAN+rVV10 relaxation of a molecule in VASP, with the learned potential PET-MAD choosing the steps (5 atoms): 181 s on 8 vCPUs (AMD EPYC).", "r²SCAN+rVV10 single point of a molecule in VASP, after a rough start in RPBE (5 atoms): 87 s on 8 vCPUs (Intel Xeon).", "r²SCAN+rVV10 search for saddles and their ends in VASP, with the learned potential PET-MAD choosing the steps (125 atoms): 10,060 s on 32 vCPUs (AMD EPYC).", "rev-vdW-DF2 single point of a molecule in VASP, after a rough start in RPBE (5 atoms): 42 s on 8 vCPUs (AMD EPYC).", "RPBE single point of a molecule in VASP, after a rough start in RPBE (5 atoms): 22 s on 8 vCPUs (AMD EPYC).", "HSE06-D3(BJ) single point of a molecule in VASP, after a rough start in RPBE (5 atoms): 36 s on 8 vCPUs (AMD EPYC).", "rev-vdW-DF2 single point in VASP, after a rough start in RPBE, 4 runs (120 to 125 atoms): 483 to 1,545 s each on 16 vCPUs (AMD EPYC, Intel Xeon).", "RPBE single point in VASP, after a rough start in RPBE, 4 runs (120 to 125 atoms): 417 to 1,429 s each on 16 vCPUs (AMD EPYC, Intel Xeon).", "HSE06-D3(BJ) single point in VASP, after a rough start in RPBE, 4 runs (120 to 125 atoms): 1,579 to 23,339 s each on 32 vCPUs (AMD EPYC, Intel Xeon).", "r²SCAN+rVV10 force constants by finite differences in VASP, 4 runs (120 to 125 atoms): 10,550 to 20,881 s each on 32 vCPUs (AMD EPYC, Intel Xeon).", "r²SCAN+rVV10 force constants by finite differences in VASP (5 atoms): 777 s on 8 vCPUs (AMD EPYC)."]}